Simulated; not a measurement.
{"material": "amorphous Si₅₁La₃₄B₁₅ oxide", "family": "silicate glasses and oxynitrides", "design": {"base": "Si", "second": "B", "second_percent": 15, "third": "La", "third_percent": 34, "fourth": null, "fourth_percent": 0, "nitrogen": 0}, "nominal_atomic_percent": {"B": 5.44, "La": 12.34, "O": 63.7, "Si": 18.51}, "method": "The learned potential PET-MAD-S 1.6 cooled 6 melts of about 101 atoms (starting temperature 4100 to 4500 K) at 110 to 120 K/ps, with its pressure corrected to DFT's, to 45% of their starting temperature, and then to 300 K in a few ps. r²SCAN+rVV10 then relaxed each glass's atoms and volume at 0 K. Springs kept the hot anions from pairing. So fast a quench leaves more disorder than a real glass has, and the composition may really crystallise or unmix. VASP then calculated the cells in r²SCAN+rVV10 at one k-point, without spin. A cell counts as relaxed if no force is over 0.15 eV/Å. A learned potential proposes how the ions follow a strain or a field, and directions in which it slides are pinned. That can leave one cell's modulus a fifth too high. The moduli are Voigt's averages, an upper bound. Neighbours are counted within 1.32 times the cation's usual distance to its three nearest anions, and their means are over the cations. The mean bond length averages each kind of bond's median. The formation energy is from the elements' crystals and molecules, whose runs had their own cutoff and k-meshes, with no correction. ε∞ and the Born charges are plain r²SCAN's. The spectrum is VASP's r²SCAN+U, with a U of 3 eV on La's 4f shell, in Dudarev's form. It is of independent electrons on a 2×2×2 mesh, with the empty bands raised by HSE06's shift from r²SCAN+U's levels. Tauc's line is fitted where α is 30,000 to 200,000 per cm, and no gap is given where it ends well below the cells' lowest transitions. The index is at 633 nm, from ε∞ in a finite field, with that spectrum's dispersion.", "check_against_measurements": {"summary": "Against measurements on dense films and bulk glasses of oxides and oxynitrides, this method's mean error, and its root-mean-square error in a change, were: density 1% low and 5% (45 cases); Young's modulus 18% low and 21% (29 cases); index 1% high and 3% (34 cases); dielectric constant κ 3% low and 37% (76 cases); Tauc gap 13% low and 23% (31 cases, and 1 with no value). Over amorphous materials of all sorts, they were 1% high and 2% for 50 bond lengths, and 1% high and 13% for 53 coordination numbers. No formation energy or thermal conductivity was compared. Those cases had no U on La, so the Tauc gap and the index with it haven't been compared with measurements.", "properties": {"density": {"bar": "met", "least_change_taken_as_resolved": "12%"}, "Young's modulus": {"bar": "missed, with an error in a change of 21% (23% among films), against a bar of 11% and 64% for predicting no change", "least_change_taken_as_resolved": "26%"}, "refractive index": {"bar": "missed, with an error in a change of 4.1% among films, against a bar of 3.5% and 19% for predicting no change", "least_change_taken_as_resolved": "7%"}, "dielectric constant κ": {"bar": "missed, with an error in a change of 37% (45% among films), against a bar of 15% and 90% for predicting no change", "least_change_taken_as_resolved": "45%"}, "Tauc gap": {"bar": "missed, with an error in a change of 23%, against a bar of 9% and 39% for predicting no change", "least_change_taken_as_resolved": "26%"}, "mean bond length": {"bar": "missed, with an error in a change of 2.7% among films, against a bar of 2% and 22% for predicting no change", "least_change_taken_as_resolved": "4%"}, "mean coordination number": {"bar": "missed, with an error in a change of 13% (15% among films), against a bar of 10% and 69% for predicting no change", "least_change_taken_as_resolved": "17%"}}}, "known_limit": "In the comparison with measurements, five of nine films with much La or Zr had a calculated κ of 1.6 to 1.8 times the measured one, though two of LaLuO₃ had a third too little. So a rise in κ that comes from adding either may not be real.", "density_g_per_cm3": {"mean": 3.999, "standard_error": 0.053, "cells": 6}, "youngs_modulus_gpa": {"mean": 67.406, "standard_error": 2.95, "cells": 6}, "refractive_index": {"mean": 1.732, "standard_error": 0.009, "cells": 4}, "static_dielectric_constant": {"mean": 11.077, "standard_error": 0.674, "cells": 4}, "tauc_gap_ev": {"mean": 6.339, "standard_error": 0.112, "cells": 4}, "mean_coordination": {"mean": 4.973, "standard_error": 0.058, "cells": 6}, "mean_bond_length_angstrom": {"mean": 2.047, "standard_error": 0.012, "cells": 6}, "formation_energy_ev_per_atom": {"mean": -3.212, "standard_error": 0.007, "cells": 6}, "reuss_lower_bound_on_youngs_modulus_gpa": 52.479, "neighbours": {"B": {"O": {"number": 3.121, "median_distance_angstrom": 1.381}}, "La": {"O": {"number": 7.213, "median_distance_angstrom": 2.52}}, "O": {"B": {"number": 0.267, "median_distance_angstrom": 1.381}, "La": {"number": 1.402, "median_distance_angstrom": 2.52}, "Si": {"number": 1.166, "median_distance_angstrom": 1.631}}, "Si": {"O": {"number": 4.018, "median_distance_angstrom": 1.631}}}, "spectrum": {"note": "Near and below the gap it includes the defect states that so fast a quench leaves.", "photon_energy_ev": [5.3, 5.8, 6.3, 6.8, 7.3, 7.8, 8.3, 8.8, 9.3], "epsilon_2": [0.0, 0.007, 0.029, 0.154, 0.503, 1.167, 2.041, 2.552, 2.845]}, "notes_on_the_results": {"remarks": ["HSE06's highest filled and lowest empty levels at Γ, which may be a defect's, lie 5.76, 5.54, 6.08, 5.76 eV apart in the cells. It puts the six levels on each side of the gap 1.18 eV further apart, on average, than r²SCAN+U does.", "Tauc's line is fitted to the cells' mean r²SCAN+U spectrum of independent electrons, raised by that much, where α is 30,000 to 200,000 cm⁻¹. α first reaches 10,000 cm⁻¹ at 6.50 eV and 100,000 cm⁻¹ at 7.40 eV.", "The cells' own indices are 1.727, 1.752, 1.708, 1.741, and those cells' mean density is 4.037 g/cm³."]}, "run_times": ["melt and quench on the learned potential PET-MAD-S 1.6 (with VASP's single points, to correct its pressure), 6 runs (99 to 102 atoms): 5,906 to 7,554 s each on 4 vCPUs (AMD EPYC).", "r²SCAN+rVV10 relaxation in VASP, 6 runs (99 to 102 atoms): 336 to 1,989 s each on 16 vCPUs (AMD EPYC, Intel Xeon).", "r²SCAN response to a field in VASP, 4 runs (99 to 102 atoms): 989 to 2,561 s each on 16 vCPUs (AMD EPYC, Intel Xeon).", "r²SCAN response to a field in VASP (again, by damped steps, as the Born charges had missed their sum rule), 2 runs (99 to 102 atoms): 1,177 to 2,355 s each on 16 vCPUs (AMD EPYC, Intel Xeon).", "r²SCAN+rVV10 force constants in VASP, 4 runs (99 to 102 atoms): 582 to 1,969 s each on 16 vCPUs (AMD EPYC, Intel Xeon).", "r²SCAN+rVV10 elastic constants in VASP, 6 runs (99 to 102 atoms): 885 to 4,131 s each on 16 vCPUs (AMD EPYC, Intel Xeon).", "HSE06 levels in VASP, 4 runs (99 to 102 atoms): 224 to 403 s each on 16 vCPUs (AMD EPYC).", "r²SCAN+U levels in VASP, 4 runs (99 to 102 atoms): 159 to 379 s each on 4 vCPUs (AMD EPYC).", "r²SCAN+U optical spectrum in VASP, 4 runs (99 to 102 atoms): 620 to 882 s each on 16 vCPUs (AMD EPYC)."]}